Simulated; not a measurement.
{"step": "N2H4* + F* → NH2NH* + HF*", "covered_by": "F*, 14 in the cell, or 12.8 a nm²", "face": "Ir(211)", "about": "Part of a network of reactions for the thermal atomic layer deposition of Ir on itself. The slab was cut from the crystal at rev-vdW-DF2's lattice (a = 3.859 Å), and is 8.5 Å thick, with its lowest 50% of atoms held. It has (111) terraces three atoms wide, between (100) steps. In rev-vdW-DF2's tests of this slab with Cl, CO and an adatom, a finer k-mesh than the energies' moved an energy of adsorption by up to 0.008 eV (0.4%), a wider cell (where the site was the same) by 0.009 eV (0.5%), and more held layers by 0.02 eV (1.2%), where the percentages are of those energies' mean size.", "method": "Plane-wave PAW DFT in our DFT code. rev-vdW-DF2 made the structures and vibrations, from starts that learned potentials proposed, and r²SCAN+rVV10, optB88-vdW and RPBE are single points on those structures. optB88-vdW is close kin to rev-vdW-DF2, so their agreement shows little. RPBE has no dispersion, so it binds large fragments too weakly, to the slab and to each other. A star marks what is adsorbed. Energies are electronic, with no zero-point energy unless they say so. PET-MAD ran with D3 dispersion. The slab is Ir72, with its lowest 36 atoms held, in a cell of 1.09 nm² by 25 Å, with a dipole correction. Its k-mesh is 2×2 shifted for structures and 3×3 shifted for energies, which are extrapolated from a Gaussian smearing of 0.2 eV. Each energy had a search for lower electronic states. rev-vdW-DF2's also tested for a magnet, and the other methods have spin only where it found one. In a bond or a structure the slab's atoms are marked (s) and the layer's (l), and z is from the slab's highest atom under the layer alone. Atoms count as bonded within 1.22 times the sum of their covalent radii plus 0.1 Å, and hollows of different stacking aren't told apart. Wavenumbers are with the slab held still, so by the reduced mass the stretch of a bond to one of its atoms is too low, by up to about half where that atom is much the lighter. The layer is held still too, so the stretch of a heavy atom's bond to one of its light atoms can be several times too low. The layer's copies are spectators, and whatever the equation names is added to them. Every structure has that same count, which stay whole on the slab but are arranged anew, and its energy is taken against the layer alone, as its own search arranged it, which needn't be the lowest way. What is added can squeeze the spectators into the rest of a small cell, which can cost more than on a wide face at this coverage. Only a metal atom that is added, bare or in a complex, may bond to spectators, and not if one of its ligands is their like. Any other bond to one counts as another species, and so as another step. Whether such a layer would form, or last at a process's temperature, isn't tested here. Each reactant and product is at its lowest found, in a cell of its own with the whole layer.", "the_layer_alone_in_rev-vdW-DF2": {"copies_by_their_bonds": {"F to 2 Ir": 8, "F to 1 Ir": 6}}, "search": "The learned potential PET-MAD began 18 scans and 40 guesses with the bonds half made, tried tops in 80 further arrangements of the spectators, and refined the lowest. DFT tried 3 of its lowest paths, and a lower one may exist. Moves between sites, of the spectators too, are taken to be faster than the step.", "known_errors": ["Against 15 barriers of small molecules on Ru, Rh, Ir and NiAl, derived from measurements (three are those of functionals that match molecular beams, one of them RPBE), the mean absolute error was 0.41 eV (46% of the mean size) in rev-vdW-DF2, 0.50 (55%) in r²SCAN+rVV10, 0.35 (39%) in optB88-vdW and 0.16 (18%) in RPBE. On average rev-vdW-DF2 put the 7 from the gas 0.56 eV (77%) too low, the 5 splittings on the surface 0.29 eV (31%) too low and the 3 recombinations 0.28 eV (22%) too high. In rev-vdW-DF2, 29 differences between them of over 0.2 eV (0.87 on average) were 58% off, and 86% had the right sign. So rev-vdW-DF2 missed our pass mark (0.2 eV and 25%, with differences under 50% off and 85% right in sign). RPBE met it. Trends between faces are barely tested. No measured case had a halogen, a precursor or a large ligand, or was on Mo or a silicide.", "That check is of clean faces. Among spectators only two values were checked, water's binding among O on Ru and CO's barrier to burning among O on Rh (with 0.44 of a layer, against the measured 0.5), and the mean absolute error was 0.18 eV (20% of the mean size) in rev-vdW-DF2, 0.33 (37%) in r²SCAN+rVV10, 0.18 (21%) in optB88-vdW and 0.27 (30%) in RPBE. These are too few for a pass.", "A lower arrangement may exist. A fragment that is no step's reactant has seldom had such a start.", "Of 161 random states and tops on covered faces, a search twice as long from another seed found one lower by over 0.1 eV for 29 (18%), by 1.12 eV at most, and only a higher one for 25. It found one for 1 of the 2 that had none.", "In 14 random cases with no spin in the narrower cells, VASP's r²SCAN+rVV10 gave the saddles' heights over their two ends within 0.008 eV of this program's on average (1.0% of their mean size), and 0.04 eV at worst."], "outcome": "The top is a saddle that was converged on DFT's forces, with a negative curvature along its mode. DFT relaxations from its two sides gave the structures before and after it. Those could stop at 0.05 eV/Å, so either may be a shelf and no true minimum.", "top_above_the_reactants_eV": {"covered": {"rev-vdW-DF2": 1.22, "r²SCAN+rVV10": 0.75, "optB88-vdW": 1.19, "RPBE": 1.58, "range": "0.83 eV, 70% of their mean size (0.47 eV without RPBE)"}, "clean": {"rev-vdW-DF2": 0.27, "r²SCAN+rVV10": 0.4, "optB88-vdW": 0.26, "RPBE": 0.25}}, "top_above_the_products_eV": {"covered": {"rev-vdW-DF2": 0.74, "r²SCAN+rVV10": 0.61, "optB88-vdW": 0.74, "RPBE": 0.96, "range": "0.35 eV, 46% of their mean size (0.13 eV without RPBE)"}, "clean": {"rev-vdW-DF2": -0.05, "r²SCAN+rVV10": -0.01, "optB88-vdW": -0.11, "RPBE": -0.09}}, "reaction_energy_eV": {"covered": {"rev-vdW-DF2": 0.48, "r²SCAN+rVV10": 0.14, "optB88-vdW": 0.46, "RPBE": 0.63, "range": "0.49 eV, 115% of their mean size (0.34 eV without RPBE)", "signs": "agree"}, "clean": {"rev-vdW-DF2": 0.32, "r²SCAN+rVV10": 0.41, "optB88-vdW": 0.37, "RPBE": 0.34}}, "rise_of_the_top_from_the_clean_face_eV": {"rev-vdW-DF2": 0.19, "r²SCAN+rVV10": 0.32, "optB88-vdW": 0.22, "RPBE": 0.78, "range": "0.59 eV, 156% of their mean size (0.13 eV without RPBE)", "signs": "agree"}, "rates": {"about": "By transition-state theory, at kT/h over the highest in free energy of the top and the two sides, with no tunnelling, diffusion or count of equivalent paths. Where two fragments meet, a constant is per site, and is to be multiplied by both coverages. The adsorbate's atoms vibrate harmonically on a rigid slab, with imaginary modes and those under 50 cm⁻¹ raised to that, which understates the entropy of what is loosely bound. They leave out the layer's own vibrations and the entropy of its arrangements.", "°C": [200, 300, 400], "forward": {"rev-vdW-DF2_zero_point_change_to_the_top_eV": -0.11, "rev-vdW-DF2_prefactor_over_the_top_at_300_°C_per_s": "1.6e+13", "log10_rate_constant_per_s": {"rev-vdW-DF2": [1.4, 3.5, 5.0], "r²SCAN+rVV10": [6.3, 7.6, 8.5], "optB88-vdW": [1.6, 3.7, 5.2], "RPBE": [-2.5, 0.3, 2.3], "range": [8.8, 7.3, 6.2], "range_without_RPBE": [4.9, 4.1, 3.5]}}, "backward": {"rev-vdW-DF2_zero_point_change_to_the_top_eV": 0.04, "rev-vdW-DF2_prefactor_over_the_top_at_300_°C_per_s": "8.7e+12", "log10_rate_constant_per_s": {"rev-vdW-DF2": [4.5, 6.0, 7.1], "r²SCAN+rVV10": [5.8, 7.1, 8.1], "optB88-vdW": [4.5, 6.1, 7.1], "RPBE": [2.2, 4.1, 5.5], "range": [3.6, 3.0, 2.6], "range_without_RPBE": [1.3, 1.1, 1.0]}}}, "in_rev-vdW-DF2": {"apart": {"N2H4*": "N to 1 Ir (×2)", "F*": "F to 1 Ir", "HF*": "F to 1 Ir", "NH2NH*": "N to 1 Ir"}, "along_the_path": {"before": {"eV_against_the_top_on_the_structures_mesh": -0.9, "parting_N4–H5_Å": 1.04, "forming_H5–F7_Å": 1.99, "bonded": "N to 1 Ir (×2); F to 2 Ir"}, "top": {"eV_against_the_top_on_the_structures_mesh": 0.0, "parting_N4–H5_Å": 2.22, "forming_H5–F7_Å": 0.97, "bonded": "N to 1 Ir (×2)"}, "after": {"eV_against_the_top_on_the_structures_mesh": -0.01, "parting_N4–H5_Å": 2.48, "forming_H5–F7_Å": 0.98, "bonded": "N to 1 Ir (×2); F to 1 Ir"}}, "at_the_top": {"bonds_to_the_slab_Å": {"N1–Ir(s)": [2.13], "N4–Ir(s)": [2.03]}, "own_bonds_Å": {"N1–H2": 1.03, "N1–H3": 1.04, "N1–N4": 1.44, "N4–H6": 1.04, "H5–F7": 0.97}, "bader_charge_e": 0.19, "bader_charges_e": {"N1": -0.67, "H2": 0.47, "H3": 0.47, "N4": -0.57, "H5": 0.72, "H6": 0.44, "F7": -0.68}, "work_function_eV": {"the_layer_alone": 7.7, "with_it": 7.48}, "wavenumbers_cm-1": "296i 138 211 234 259 272 310 437 548 758 799 849 891 1134 1164 1344 1528 3194 3247 3279 3299", "to_the_nearest_spectators_Å": ["H5–F(l) 1.75", "H2–F(l) 1.97", "H3–F(l) 2.06"], "structure_Å": "N1 0.00 0.00 1.14; H2 -0.31 -0.97 1.33; H3 0.71 0.31 1.83; N4 -1.13 0.89 1.09; H5 -3.05 -0.07 1.65; H6 -0.98 1.64 1.79; F7 -3.78 0.52 1.45; Ir(s) 0.85 0.09 -0.81; Ir(s) -1.20 1.73 -0.76; F(l) -2.40 -1.69 1.63; F(l) 0.26 -2.71 0.61; F(l) 1.01 2.35 1.83"}}, "notes": ["HF* is bound differently on the clean face (no bond to the slab), so the two faces' values are of unlike states.", "Where a top lies below the reactants or the products, the barrier is only the rise to the higher of those."], "doubts": ["Some of these results are doubtful; see the notes after them."], "notes_on_the_results": {"doubts": ["In rev-vdW-DF2 2 of 6 starts of HF* didn't stay as they were. The lowest of those bonded to a spectator, or changed or pushed off one, 0.01 eV below the given state, which may be short-lived."]}, "run_times": ["a search for a fragment's layers with the learned potential PET-MAD (98 atoms): 3,313 s on 16 vCPUs (AMD EPYC).", "anneals by molecular dynamics, and relaxations with a learned potential, and not DFT (86 atoms): 99 s on one shared H100.", "relaxations with a learned potential, and not DFT (86 atoms): 2 s on one shared H100.", "rev-vdW-DF2 relaxation of a slab in our DFT code, 5 runs (86 atoms): 66 to 373 s each on 16 vCPUs (AMD EPYC, Intel Xeon).", "rev-vdW-DF2 single point on a slab in our DFT code, with a search for lower electronic states, 3 runs (86 to 93 atoms): 36 to 457 s each on 16 vCPUs (AMD EPYC).", "a search for a fragment's poses with the learned potential PET-MAD (78 atoms): 273 s on 16 vCPUs (Intel Xeon).", "a search for a step's saddles with the learned potential PET-MAD, 2 runs (79 to 93 atoms): 1,488 to 1,685 s each on 16 vCPUs (Intel Xeon).", "a search for a fragment's poses among spectators with the learned potential PET-MAD (92 atoms): 453 s on 16 vCPUs (Intel Xeon).", "rev-vdW-DF2 search for a saddle and its ends in our DFT code, with the learned potential PET-MAD choosing the steps (93 atoms): 1,051 s on 16 vCPUs (Intel Xeon).", "r²SCAN+rVV10 single point on a slab in our DFT code, with a search for lower electronic states, 2 runs (86 to 93 atoms): 187 to 337 s each on 16 vCPUs (AMD EPYC, Intel Xeon).", "optB88-vdW single point on a slab in our DFT code, with a search for lower electronic states, 2 runs (86 to 93 atoms): 60 to 69 s each on 16 vCPUs (AMD EPYC).", "RPBE single point on a slab in our DFT code, with a search for lower electronic states, 2 runs (86 to 93 atoms): 53 to 85 s each on 16 vCPUs (AMD EPYC, Intel Xeon).", "rev-vdW-DF2 force constants of an adsorbate by finite differences in our DFT code, 2 runs (93 atoms): 327 to 896 s each on 16 vCPUs (AMD EPYC, Intel Xeon)."]}